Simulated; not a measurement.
{"formula": "Sc3NiPd2Ga3", "space_group": "P-62m", "property": "optical response and colour of a metal", "method": {"name": "r²SCAN", "program": "dft", "known_error": "In our tests on 21 metals, its reflectance near 633 nm missed the measured one by 4 percentage points in the median, but by 19 to 28 in copper, TiN and AuAl₂, and in an earlier test by 38 in VN."}, "notes": ["The spectrum is that of independent particles, without local fields or spin–orbit coupling. The free electrons' damping isn't calculated, but taken as 0.1 eV. The transitions between bands are smeared by 0.1 eV, and their lifetimes, which would smooth peaks and dips, are left out.", "A reflectance is a flat surface's at normal incidence, and the colour is that of its mirror reflection in daylight. They and ε are means over polarisations. The film is free-standing and has that mean ε, and the sunlight is AM1.5G. The sphere is far smaller than the wavelength, and a value for a range is a mean over photon energy. The dip is the lowest clear local minimum from 390 to 750 nm, and its place is only rough.", "The lowest plasmon is taken as the first energy at which ε₁ rises through zero with an ε₂ under 2, or under 5 if that zero is sharp. The strongest peak of energy loss can lie far higher. Over 8 eV ε₁ often grazes zero, so the plasmon can be many eV wide, and another zero could have counted. Its energy hasn't been tested against measurement."], "structure": {"cell": {"a": 7.18, "c": 3.335}, "sites": [["Sc", "3f", 0.3963, 0, 0], ["Ni", "1a", 0, 0, 0], ["Pd", "2d", "1/3", "2/3", 0.5], ["Ga", "3g", 0.7437, 0, 0.5]], "relaxed_in": "r²SCAN", "starting_structure": "a calculated one from the Open Quantum Materials Database"}, "values": {"unscreened_plasma_energy_of_free_electrons_eV": 3.75, "least_unscreened_plasma_energy_over_polarisations_eV": 3.07, "polarisation_of_plasmon_and_onset": "along c", "lowest_plasmon_eV": 13.14, "interband_onset_eV": null, "reflectance_percent": {"450 nm": 50, "550 nm": 57, "633 nm": 57, "650 nm": 56}, "permittivity_at_633_nm": {"ε1": 0.45, "ε2": 24}, "dip_in_reflectance": {"wavelength_nm": 400, "reflectance_percent": 46}, "interband_ε2": {"0.5 eV": 30, "0.75 eV": 28, "1 eV": 32, "1.25 eV": 38, "1.5 eV": 22, "2 eV": 24, "3 eV": 13, "5 eV": 6.9}, "colour_CIELAB": {"L*": 79, "a*": -1, "b*": 7, "C*": 7}, "sunlight_absorbed_by_an_opaque_piece_percent": 43, "daylight_through_a_10_nm_film_percent": 22, "width_of_hyperbolic_range_eV": 0.0, "absorption_of_a_small_sphere_in_water_um2_per_um3": {"400 to 700 nm": 15, "700 to 1350 nm": 5.0}, "mean_interband_ε2_from_800_to_2500_nm": 30}, "ground_state": {"method": "r²SCAN", "program": "dft", "energy_above_hull_meV_per_atom": 0, "magnetic_order": "none"}, "notes_on_the_results": {"notes": ["The free electrons' plasma energy is 3.75 eV (3.1 across c and 4.8 along c). The plasmon is given for light polarised along c, where the crystal conducts best. That polarisation's ε₁ first rises through zero at 0.95 eV, but with an ε₂ of 22 that is too damped to count as a plasmon. The lowest zero that is sharp, or has little loss, is the plasmon at 13.14 eV.", "Up to 8 eV, the mean ε₂ of the transitions between bands has a local peak of 39 at 1.2 eV. For light polarised along c, the ε₂ of the transitions between bands is already over 1 at 0.3 eV, the lowest energy that is looked at, so no onset is given. A clear window, in which it stays under 1 just above the plasmon, is looked for only where the plasmon lies under 5 eV.", "At 633 nm, by axis, ε is 4.4 + 24i across c and −7.4 + 26i along c. Depending on the polarisation, it reflects 54% across c and 63% along c, a contrast of 10 points by the unrounded values.", "The absorption of a small sphere of it in water has no strong, clear peak between 0.5 and 5 eV, but rises to 75 μm² per μm³ by 5 eV. The sphere's plasmon needs ε₁ near −3.5 and a small ε₂.", "From 0.50 eV to 0.95 eV, ε₁ is negative for one polarisation and positive for another, and that is the widest of several such stretches. But to count as hyperbolic it has to be larger in size than ε₂ in both, and no such range is 0.05 eV wide. Within that stretch it comes nearest at 0.85 eV, where ε is 12 + 30i across c and −8.9 + 20i along c."]}, "run_times": {"this_property": ["r²SCAN single point with independent-particle optics (9 atoms, 468 k-points, 140 bands, k·p interpolation between the k-points): 1.9 min on 4 vCPUs (AMD EPYC)."]}}